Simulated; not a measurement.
{"material": "amorphous Si₉₃N₇ at 2.336 g/cm³", "nominal_atomic_percent": {"N": 7.0, "Si": 93.0}, "how_its_cells_were_made": "Learned potentials (NEPs) cooled 6 melts of about 101 atoms (starting temperature 2100 to 2400 K) at 3.7 to 230 K/ps, at the stated density. Of several coolings of each, the amorphous one of lowest energy was annealed by the learned potential PET-MAD. The amorphous ones were 4 from NEP89 and 2 from the NEP fitted to PBEsol. VASP, in r²SCAN+rVV10 without spin, then relaxed each glass's atoms at 0 K. Springs hindered gas molecules from forming while it was hot. The density is an input. So fast a quench leaves far more dangling bonds than a real film has, and the composition may really crystallise or unmix.", "cells": 6, "density": {"method": "It's an input.", "g_per_cm3": 2.34}, "pressure": {"method": "The static pressure at that density, in r²SCAN+rVV10 by our DFT code.", "known_error": "It was within 1.5 GPa of VASP's in 19 films. It depends on the quench, and isn't a prediction of a deposited film's stress.", "gpa": -0.5}, "thermal_conductivity": {"method": "Calculated by the harmonic theory of Allen and Feldman, in r²SCAN+rVV10 without spin, by our plane-wave PAW DFT code. That relaxed each cell's atoms again at its volume, to 0.003 eV/Å, and found its force constants by perturbation theory, at 500 eV and the k-point (¼, ¼, ¼). They were interpolated to 4×4×4 wavevectors, with the long-ranged forces of the Born charges. Those forces are left out in cells 1, 3, 4, 5 and 6, where the filled and empty levels at that k-point, which may be a defect's, lie within 0.5 eV, and the levels there are smeared by 0.05 eV. A mode's diffusivity sums its couplings to the others by the heat flux, and we gave that sum's delta function a Gaussian's standard deviation of 1.1 to 1.2 meV, which is four spacings of the lower half of the modes. The modes have Bose–Einstein statistics, and the structure is frozen at every temperature. Anharmonicity, the long free paths of sound waves, any electrons' heat and a film's interfaces are left out.", "known_error": "It failed its check, and can read far too low. For 17 films of silicon nitride, silicon and carbon at room temperature, it gave a median 0.7 of the measured value, and 0.4 to 1.0 for eight in ten. It told them apart no better than one constant does. Hydrogenated silicon came out at a third of the measured value, and a bulk diamond-like carbon at under a tenth. Three carbon films read 0.8 to 1.5 at room temperature, and 0.4 to 0.9 at 100 K.", "numerical_tests": "In tests on ten networks' cells, more k-points moved the value at 300 K by 1% or less, and the Born charges' forces by up to 3%. Twice the atoms raised silicon's by 11%. VASP's force constants, with our own sum, agreed within about 1% in one cell.", "cautions": ["Some of these results are doubtful; see the notes after them."], "at_300_k_w_per_m_k": 0.787, "its_standard_error_over_the_cells": 0.01, "by_cell_at_300_k_w_per_m_k": {"1": 0.777, "2": 0.861, "3": 0.779, "4": 0.766, "5": 0.768, "6": 0.77}, "thermal_diffusivity_at_300_k_mm2_per_s": 0.464, "by_temperature_w_per_m_k": {"100 K": 0.466, "150 K": 0.618, "200 K": 0.704, "250 K": 0.755, "300 K": 0.787, "400 K": 0.822, "500 K": 0.84, "600 K": 0.85}, "notes_on_the_results": {"cautions": ["In cells 1, 2, 3 and 4, halving or doubling the Gaussian changes the value at 300 K by 11 to 16%.", "In every cell, halving or doubling the Gaussian changes the value at 100 K by 14 to 24%."]}}, "minimum_thermal_conductivity": {"method": "Cahill and Pohl's formula, for comparison, with the speeds of sound from Voigt's averages of VASP's r²SCAN+rVV10 elastic constants. For those a learned potential proposed how the ions follow a strain.", "known_error": "For 17 films, the value at 300 K was a median 0.75 of the measured one, and 0.55 to 1.5 for eight in ten. It told them apart no better than one constant does.", "longitudinal_and_transverse_speeds_km_per_s": [7.89, 4.55], "at_300_k_w_per_m_k": 1.1, "at_high_temperature_w_per_m_k": 1.3}, "thermodynamics": {"method": "Our harmonic sums over the same r²SCAN+rVV10 modes of our DFT code, at constant volume.", "known_error": "They weren't checked against measurements. They leave out anharmonicity, expansion, the glass transition and the configurational entropy.", "heat_capacity_j_per_g_k": {"100 K": 0.288, "150 K": 0.456, "200 K": 0.58, "250 K": 0.666, "300 K": 0.726, "400 K": 0.798, "500 K": 0.837, "600 K": 0.861}, "vibrational_entropy_at_300_k_j_per_k_and_mole_of_atoms": 19.7, "zero_point_energy_mev_per_atom": 63.0}, "vibrations": {"method": "Our sums over the same harmonic r²SCAN+rVV10 modes and Allen–Feldman diffusivities of our DFT code, with the cells pooled. A participation ratio is 1 where all atoms share a mode's energy equally.", "known_error": "They weren't checked against measurements. In four cells of various glasses, VASP's wavenumbers agreed within about 5 cm⁻¹ (root mean square). So small a cell describes the lowest band poorly, and overstates a localised mode's participation ratio.", "columns": ["per cent of the modes", "their mean diffusivity in mm²/s", "per cent of the conductivity at 300 K", "their mean participation ratio at Γ", "per cent of the infrared intensity at Γ, by the Born charges of cell 2"], "by_wavenumber_per_cm": {"0 to 50": [0.4, 4.286, 4.7, 0.1, 0.0], "50 to 100": [3.6, 1.413, 13.6, 0.45, 0.1], "100 to 150": [12.3, 0.663, 21.5, 0.55, 0.5], "150 to 200": [14.2, 0.542, 19.8, 0.56, 0.7], "200 to 250": [5.9, 0.742, 10.8, 0.49, 0.8], "250 to 300": [7.0, 0.595, 9.8, 0.5, 1.9], "300 to 350": [8.3, 0.404, 7.5, 0.48, 2.4], "350 to 400": [9.6, 0.267, 5.4, 0.46, 2.8], "400 to 450": [12.4, 0.164, 4.0, 0.41, 4.3], "450 to 500": [12.9, 0.093, 2.2, 0.31, 3.3], "500 to 550": [7.1, 0.045, 0.5, 0.17, 3.0], "550 to 600": [1.5, 0.014, 0.0, 0.07, 0.5], "600 to 650": [0.3, 0.004, 0.0, 0.06, 0.0], "650 to 700": [0.1, 0.0, 0.0, 0.02, 0.0], "700 to 750": [0.4, 0.001, 0.0, 0.03, 0.0], "750 to 800": [1.2, 0.01, 0.0, 0.03, 16.4], "800 to 850": [0.9, 0.007, 0.0, 0.03, 19.8], "850 to 900": [1.2, 0.008, 0.0, 0.03, 17.0], "900 to 950": [0.7, 0.007, 0.0, 0.03, 26.6], "950 to 1000": [0.2, 0.007, 0.0, 0.03, 0.0]}}, "run_times": ["r²SCAN+rVV10 relaxation, perturbation theory and Allen–Feldman sums in our DFT code, 5 runs (98 to 104 atoms): 1,344 to 1,808 s each on 16 vCPUs (AMD EPYC).", "r²SCAN+rVV10 relaxation, perturbation theory with a field and Allen–Feldman sums in our DFT code (98 atoms): 764 s on 16 vCPUs (AMD EPYC)."]}